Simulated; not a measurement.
{"step": "Ni(CH2CHCH2)2* → Ni(CH2CHCH2)* + CH2CHCH2*", "face": "NiAl(110)", "about": "Part of a network of reactions for the thermal atomic layer deposition of NiAl on itself. The slab was cut from the crystal at rev-vdW-DF2's lattice (a = 2.881 Å), and is 6.2 Å thick, with its lowest 50% of atoms held and Al and Ni outermost. In rev-vdW-DF2 it had the lowest surface energy of 8 endings of 5 low-index faces that aren't polar, each in its smallest cell, at chemical potentials midway between those of the film's equilibria with its two neighbouring solids. In rev-vdW-DF2's tests of this slab with Cl, CO and an adatom, a finer k-mesh than the energies' moved an energy of adsorption by up to 0.02 eV (1.2%), a wider cell (where the site was the same) by 0.01 eV (1.1%), and more held layers by 0.04 eV (2.9%), where the percentages are of those energies' mean size.", "method": "Plane-wave PAW DFT in our DFT code. rev-vdW-DF2 made the structures and vibrations, from starts that learned potentials proposed, and r²SCAN+rVV10, optB88-vdW and RPBE are single points on those structures. optB88-vdW is close kin to rev-vdW-DF2, so their agreement shows little, and RPBE has no dispersion, so it binds large fragments too weakly. A star marks what is adsorbed. Each fragment is alone in its cell on a clean face, where a film that grows is crowded and rough. Energies are electronic, with no zero-point energy unless they say so. The slab is Al32Ni32, with its lowest 32 atoms held, in a cell of 0.94 nm² by 25 Å, with a dipole correction. Its k-mesh is 2×2 shifted for structures and 3×3 for energies, which are extrapolated from a Gaussian smearing of 0.2 eV. Each energy had a search for lower electronic states. rev-vdW-DF2's also tested for a magnet, and the other methods have spin only where it found one. Wavenumbers are with the slab held still, so by the reduced mass the stretch of a bond to one of its atoms is too low, by up to about half where that atom is much the lighter. Reactants and products are each at their lowest found, and apart, from runs that aren't among those timed here. For a metal complex that any cycle doses, a whole silane, H2, O2, O3 and N2O, that is only among the forms in which it lands from the gas. Free molecules and solids were relaxed in rev-vdW-DF2 too, in cells and meshes of their own, and each method has one cutoff for them and the slab. Atoms count as bonded within 1.22 times the sum of their covalent radii plus 0.1 Å, and hollows of different stacking aren't told apart.", "search": "The learned potential PET-MAD began 32 scans, and refined the lowest, which it also tried at 24 other places. Another learned potential climbed from 32 copies of the lowest tops. DFT tried 3 of the lowest paths, and a lower one may exist. Moves between sites and conformers are taken to be faster than the step. One calculator jumped between all these structures, which is the likely cause of any warning on its trajectory's energy.", "known_errors": ["Against 15 barriers of small molecules on Ru, Rh, Ir and NiAl, derived from measurements (three are those of functionals that match molecular beams, one of them RPBE), the mean absolute error was 0.41 eV (46% of the mean size) in rev-vdW-DF2, 0.50 (55%) in r²SCAN+rVV10, 0.35 (39%) in optB88-vdW and 0.16 (18%) in RPBE. On average rev-vdW-DF2 put the 7 from the gas 0.56 eV (77%) too low, the 5 splittings on the surface 0.29 eV (31%) too low and the 3 recombinations 0.28 eV (22%) too high. In rev-vdW-DF2, 29 differences between them of over 0.2 eV (0.87 on average) were 58% off, and 86% had the right sign. So rev-vdW-DF2 missed our pass mark (0.2 eV and 25%, with differences under 50% off and 85% right in sign). RPBE met it. Trends between faces are barely tested. No measured case had a halogen, a precursor or a large ligand, or was on Mo or a silicide.", "In all 26 whole reactions that were checked against tabulated enthalpies (of metal halides, carbonyls and RuO₄), all four methods put the way from the gaseous precursor to the film too far uphill, by a mean 1.6 to 1.9 eV a molecule (47% to 57% of the mean size). Their spread doesn't show this error, and how it's shared among the steps is unknown.", "A random 162 steps were searched again on PET-MAD alone, about three times as hard and from another seed. In rev-vdW-DF2 its top was over 0.1 eV lower (about 14% of a typical barrier) in 24, and that much higher in 11. Only 10 of the lower ones were converged saddles that lead to the products, and those were at most 0.5 eV lower.", "As a test of the program alone, VASP made r²SCAN+rVV10 single points on the same structures for 1099 steps of smaller fragments without spin. Its barriers differed from our DFT code's by a mean 0.004 eV (0.6% of their mean size), and by at most 0.03."], "outcome": "The top is a saddle that was converged on DFT's forces, with a negative curvature along its mode. DFT relaxations from its two sides gave the structures before and after it. Those could stop at 0.05 eV/Å, so either may be a shelf and no true minimum.", "top_above_the_reactants_eV": {"rev-vdW-DF2": 0.13, "r²SCAN+rVV10": 0.22, "optB88-vdW": 0.04, "RPBE": -0.07, "range": "0.29 eV, 252% of their mean size (0.18 eV without RPBE)"}, "top_above_the_free_molecule_eV": {"rev-vdW-DF2": -0.84, "r²SCAN+rVV10": -0.87, "optB88-vdW": -0.96, "RPBE": 0.49, "range": "1.45 eV, 184% of their mean size (0.12 eV without RPBE)", "signs": "differ, but only by RPBE's"}, "reaction_energy_eV": {"rev-vdW-DF2": -0.45, "r²SCAN+rVV10": -0.48, "optB88-vdW": -0.46, "RPBE": -0.67, "range": "0.22 eV, 43% of their mean size (0.03 eV without RPBE)", "signs": "agree"}, "rates": {"about": "By transition-state theory, at kT/h over the highest in free energy of the top and the two sides, with no tunnelling, diffusion or count of equivalent paths. Where two fragments meet, a constant is per site, and is to be multiplied by both coverages. The adsorbate's atoms vibrate harmonically on a rigid slab, with imaginary modes and those under 50 cm⁻¹ raised to that, which understates the entropy of what is loosely bound.", "°C": [200, 300, 400], "forward": {"rev-vdW-DF2_zero_point_change_to_the_top_eV": 0.01, "rev-vdW-DF2_prefactor_over_the_top_at_300_°C_per_s": "2.8e+13", "log10_rate_constant_per_s": {"rev-vdW-DF2": [11.9, 12.2, 12.5], "r²SCAN+rVV10": [10.9, 11.4, 11.7], "optB88-vdW": [12.9, 13.0, 13.1], "RPBE": [13.0, 13.1, 13.1], "range": [2.1, 1.7, 1.4], "range_without_RPBE": [2.0, 1.6, 1.4]}}, "backward": {"rev-vdW-DF2_zero_point_change_to_the_top_eV": 0.0, "rev-vdW-DF2_prefactor_over_the_top_at_300_°C_per_s": "1.5e+12", "log10_rate_constant_per_s": {"rev-vdW-DF2": [6.0, 7.1, 7.9], "r²SCAN+rVV10": [4.7, 6.0, 6.9], "optB88-vdW": [6.9, 7.8, 8.5], "RPBE": [4.8, 6.1, 7.0], "range": [2.2, 1.8, 1.6], "range_without_RPBE": [2.2, 1.8, 1.6]}}, "from_the_gas": {"about": "Of an ideal gas that is trapped at every collision, and then either leaves or takes this step, on 15 sites a nm².", "collisions_per_site_and_s_at_10_Pa": [6800.0, 6200.0, 5700.0], "log10_chance_per_collision": {"rev-vdW-DF2": [0.0, 0.0, 0.0], "r²SCAN+rVV10": [0.0, 0.0, 0.0], "optB88-vdW": [0.0, 0.0, 0.0], "RPBE": [-11.0, -9.8, -8.9], "range": [11.0, 9.8, 8.9], "range_without_RPBE": [0.0, 0.0, 0.0]}}}, "in_rev-vdW-DF2": {"apart": {"Ni(CH2CHCH2)2*": "Ni to 2 Al and 2 Ni; C to 1 Al (×2)", "Ni(CH2CHCH2)*": "Ni to 2 Al and 2 Ni", "CH2CHCH2*": "C to 1 Ni (×2); C to 1 Al"}, "along_the_path": {"before": {"eV_against_the_top_on_the_structures_mesh": -0.08, "parting_Ni1–C2_Å": 2.13, "bonded": "Ni to 2 Al and 2 Ni; C to 1 Al (×2)"}, "top": {"eV_against_the_top_on_the_structures_mesh": 0.0, "parting_Ni1–C2_Å": 2.5, "bonded": "Ni to 2 Al and 2 Ni; C to 1 Al"}, "after": {"eV_against_the_top_on_the_structures_mesh": -0.13, "parting_Ni1–C2_Å": 3.22, "bonded": "Ni to 2 Al and 2 Ni; C to 1 Al (×2)"}}, "at_the_top": {"bonds_to_the_slab_Å": {"Ni1–Ni(s)": [2.45, 2.47], "Ni1–Al(s)": [2.5, 2.59], "C7–Al(s)": [2.11]}, "own_bonds_Å": {"C2–C5": 1.38, "C5–C7": 1.45, "Ni1–C10": 2.14, "Ni1–C13": 1.99, "C10–C13": 1.42, "Ni1–C15": 2.13, "C13–C15": 1.41}, "bader_charge_e": -1.02, "bader_charges_e": {"Ni1": -0.11, "C2": -0.19, "C5": -0.04, "C7": -0.51, "C10": -0.17, "C13": -0.09, "C15": -0.12}, "work_function_eV": {"clean": 4.89, "with_it": 4.22}, "d_band_centre_of_the_bonded_atoms_when_clean_eV": -1.53, "largest_move_of_a_slab_atom_Å": 0.26, "wavenumbers_cm-1": "38i 61 75 80 98 125 134 146 163 205 252 268 313 363 386 431 506 620 670 677 720 788 837 887 893 900 919 953 965 990 999 1175 1194 1203 1253 1368 1377 1415 1446 1471 1510 2969 2989 3012 3030 3031 3036 3052 3090 3112 3150", "structure_Å": "Ni1 0.00 0.00 1.72; C2 1.54 -1.61 2.87; H3 2.46 -2.04 2.47; H4 1.68 -0.74 3.50; C5 0.41 -2.40 2.93; H6 -0.48 -2.01 3.44; C7 0.29 -3.72 2.34; H8 1.20 -4.33 2.45; H9 -0.59 -4.28 2.70; C10 -1.69 0.53 2.91; H11 -2.36 -0.26 3.24; H12 -2.21 1.41 2.51; C13 -0.43 0.69 3.54; H14 -0.14 -0.02 4.32; C15 0.51 1.60 3.03; H16 0.18 2.52 2.55; H17 1.53 1.63 3.44; Al(s) 1.70 -1.12 0.12; Al(s) -1.54 1.10 0.10; Ni(s) -0.81 -1.25 -0.22; Ni(s) 0.98 1.25 -0.17; Al(s) 0.05 -3.56 0.25"}}, "notes": ["In RPBE the reactant lies above the free molecule at this structure, so that method's rates here mean little.", "In RPBE the top lies below the reactants or the products, so the barrier is only the rise to the higher of those."], "run_times": ["a search for a fragment's poses with the learned potential PET-MAD (81 atoms): 449 s on 16 vCPUs (AMD EPYC).", "a search for a step's saddles with the learned potential PET-MAD (81 atoms): 1,567 s on 16 vCPUs (AMD EPYC).", "rev-vdW-DF2 search for a saddle and its ends in our DFT code, with the learned potential PET-MAD choosing the steps, 2 runs (81 atoms): 161 to 761 s each on 16 vCPUs (AMD EPYC).", "rev-vdW-DF2 relaxation of a slab in our DFT code (64 atoms): 23 s on 16 vCPUs (AMD EPYC).", "rev-vdW-DF2 single point on a slab in our DFT code, with a search for lower electronic states, 3 runs (64 to 81 atoms): 12 to 204 s each on 16 vCPUs (AMD EPYC).", "r²SCAN+rVV10 single point on a slab in our DFT code, with a search for lower electronic states, 2 runs (64 to 81 atoms): 68 to 93 s each on 16 vCPUs (AMD EPYC).", "optB88-vdW single point on a slab in our DFT code, with a search for lower electronic states, 2 runs (64 to 81 atoms): 25 to 37 s each on 16 vCPUs (AMD EPYC).", "RPBE single point on a slab in our DFT code, with a search for lower electronic states, 2 runs (64 to 81 atoms): 17 to 36 s each on 16 vCPUs (AMD EPYC).", "searches for saddles and their ends with a learned potential, and not DFT (81 atoms): 7 s on one shared H100.", "rev-vdW-DF2 force constants of an adsorbate by finite differences in our DFT code, 3 runs (81 atoms): 321 to 484 s each on 16 vCPUs (AMD EPYC)."]}